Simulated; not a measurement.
{"series": "Al(CH3CH(CH2)CH3)3* → Al(CH3CH(CH2)CH3)2* + CH3CH(CH2)CH3* (CH3CH(CH2)CH3 is isobutyl, C4H9) on θ-CuAl₂(001)", "what_changes": "the layer that covers the face", "about": "These values are gathered from the members' own records, and the series may have further members that aren't given here. A pair of members is compared in the methods that have both. The methods disagree on it if two put it in opposite orders, each by more than any stated margin, and it's otherwise too close to tell if one is within that margin. Signs are counted likewise. A percentage is null where the mean size is within the margin. Agreement between methods doesn't show that they're right.", "quantities": [{"quantity": "the top above the free molecule, in eV", "methods_and_checks": ["Plane-wave PAW DFT. rev-vdW-DF2 made the structures and vibrations, from starts that learned potentials proposed, and r²SCAN+rVV10, optB88-vdW and RPBE are single points on those structures. optB88-vdW is close kin to rev-vdW-DF2, so their agreement shows little. RPBE has no dispersion, so it binds large fragments too weakly, to the slab and to each other. A star marks what is adsorbed. Energies are electronic, with no zero-point energy unless they say so. PET-MAD ran with D3 dispersion. A covered cell keeps its whole layer, and no barrier to getting through that is counted. Against 15 barriers of small molecules on Ru, Rh, Ir and NiAl, derived from measurements (three are those of functionals that match molecular beams, one of them RPBE), the mean absolute error was 0.41 eV (46% of the mean size) in rev-vdW-DF2, 0.50 (55%) in r²SCAN+rVV10, 0.35 (39%) in optB88-vdW and 0.16 (18%) in RPBE. On average rev-vdW-DF2 put the 7 from the gas 0.56 eV (77%) too low, the 5 splittings on the surface 0.29 eV (31%) too low and the 3 recombinations 0.28 eV (22%) too high. In rev-vdW-DF2, 29 differences between them of over 0.2 eV (0.87 on average) were 58% off, and 86% had the right sign. So rev-vdW-DF2 missed our pass mark (0.2 eV and 25%, with differences under 50% off and 85% right in sign). RPBE met it. Trends between faces are barely tested. No measured case had a halogen, a precursor or a large ligand, or was on Mo or a silicide. That check is of clean faces. Among spectators only two values were checked, water's binding among O on Ru and CO's barrier to burning among O on Rh (with 0.44 of a layer, against the measured 0.5), and the mean absolute error was 0.18 eV (20% of the mean size) in rev-vdW-DF2, 0.33 (37%) in r²SCAN+rVV10, 0.18 (21%) in optB88-vdW and 0.27 (30%) in RPBE. These are too few for a pass."], "members": [{"member": "acac*, 2 in the cell, or 1.1 a nm² (acac is acetylacetonate, C5H7O2)", "note": "Its own record lists doubts. ", "optB88-vdW": -1.3, "RPBE": 1.08}, {"member": "iPr-amd*, 2 in the cell, or 1.1 a nm² (iPr-amd is N,N'-diisopropylacetamidinate, C8H17N2)", "note": "On the lowest proposed path DFT found no saddle, and its start relaxed straight to the products. Its own record lists doubts. ", "rev-vdW-DF2": -0.31, "r²SCAN+rVV10": -0.49, "optB88-vdW": -0.57, "RPBE": 2.92}, {"member": "CH3CH(CH2)CH3*, 3 in the cell, or 1.6 a nm² (CH3CH(CH2)CH3 is isobutyl, C4H9)", "note": "On the lowest proposed path DFT found no saddle, and its start relaxed straight to the products. Its own record lists doubts. ", "rev-vdW-DF2": -1.28, "r²SCAN+rVV10": -1.39, "optB88-vdW": -1.48, "RPBE": 1.24}, {"member": "Me-amd*, 3 in the cell, or 1.6 a nm² (Me-amd is N,N'-dimethylacetamidinate, C4H9N2)", "rev-vdW-DF2": -1.24, "r²SCAN+rVV10": -1.25, "optB88-vdW": -1.51, "RPBE": 1.3}, {"member": "acac*, 3 in the cell, or 1.6 a nm² (acac is acetylacetonate, C5H7O2)", "note": "On the lowest proposed path DFT couldn't converge this step's saddle, so the barrier is only an estimate, which may be too high or too low. Its own record lists doubts.", "r²SCAN+rVV10": -0.7, "optB88-vdW": -0.86, "RPBE": 1.81}, {"member": "dmap*, 3 in the cell, or 1.6 a nm² (dmap is 1-dimethylamino-2-propoxide, C5H12NO)", "note": "Its own record lists doubts. ", "rev-vdW-DF2": -0.63, "r²SCAN+rVV10": -0.61, "optB88-vdW": -1.03, "RPBE": 2.01}, {"member": "hfac*, 3 in the cell, or 1.6 a nm² (hfac is hexafluoroacetylacetonate, C5HO2F6)", "note": "On the lowest proposed path DFT found no saddle, and its start relaxed straight to the products. Its own record lists doubts.", "rev-vdW-DF2": -0.52, "r²SCAN+rVV10": -0.94, "optB88-vdW": -0.82, "RPBE": 2.67}, {"member": "(Cp)*, 5 in the cell, or 2.7 a nm² (Cp is cyclopentadienyl, C5H5)", "note": "Its own record lists doubts.", "rev-vdW-DF2": 0.41, "r²SCAN+rVV10": 0.32, "optB88-vdW": 0.08, "RPBE": 2.78}, {"member": "CH3CH(CH2)CH3*, 5 in the cell, or 2.7 a nm² (CH3CH(CH2)CH3 is isobutyl, C4H9)", "note": "On the lowest proposed path DFT found no saddle, and its start relaxed straight to the products. Its own record lists doubts. ", "rev-vdW-DF2": -0.99, "r²SCAN+rVV10": -1.12, "optB88-vdW": -1.35, "RPBE": 2.4}, {"member": "I*, 10 in the cell, or 5.5 a nm²", "note": "On the lowest proposed path DFT couldn't converge this step's saddle, so the barrier is only an estimate, which may be too high or too low. Its own record lists doubts. ", "r²SCAN+rVV10": 0.08, "optB88-vdW": -0.26, "RPBE": 2.1}, {"member": "Cl*, 13 in the cell, or 7.1 a nm²", "note": "Its own record lists doubts. ", "rev-vdW-DF2": -0.14, "r²SCAN+rVV10": 0.16, "optB88-vdW": -0.43, "RPBE": 2.64}, {"member": "Al*, 29 in the cell, or 15.9 a nm²", "note": "In DFT a rough band between a minimum of the reactants and one of the products showed no saddle above both, so the top is the highest minimum on it. Its own record lists doubts.", "rev-vdW-DF2": -1.36, "r²SCAN+rVV10": -1.39, "optB88-vdW": -1.57, "RPBE": 0.26}, {"member": "Cu*, 40 in the cell, or 21.9 a nm²", "note": "Its own record lists doubts. ", "rev-vdW-DF2": -2.01, "r²SCAN+rVV10": -2.66, "optB88-vdW": -2.09, "RPBE": 0.09}]}]}